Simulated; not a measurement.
{"formula": "Ag3InAl2Se6", "space_group": "I-4", "property": "Seebeck coefficient against doping and temperature", "of": {"carriers": "electrons"}, "method": {"name": "Boltzmann equation at a constant relaxation time, on HSE06's bands with spin–orbit coupling, as our own script fitted them to its levels and r²SCAN's", "program": "The DFT code and BoltzTraP2 26.3.1", "known_error": "In our only tests with gaps over 1 eV in r²SCAN, on three oxides and TiCoSb, whose gaps reach 2.2 eV, it fell short of all 14 measured coefficients, typically by a third. Our checks add no k-points between the lines that a note describes, so a value can occasionally be off by several times what they show, above all where many bands cross near an edge, as in a supercell."}, "notes": ["Each mass is that of one parabolic band with as many electrons and the same conductivity or Seebeck coefficient.", "The values without an axis are for grains of all orientations side by side.", "While one sign of carrier conducts, the coefficient depends on how the relaxation time changes with energy, and not on its length. The second set of values has scattering in proportion to the density of states, which in doped crystals missed measurements by more, nearly always falling short, and sometimes had the wrong sign.", "The highest power factor is sought among the dopings of 10¹⁷ to 10²¹ per cm³ that give the coefficient the carriers' own sign, and leave the Fermi level within 0.5 eV of the gap.", "Doping only moves the Fermi level in the static crystal's bands, which is crude at 10²¹ per cm³. Phonon drag and polarons are left out, and whether the crystal can be so doped or so heated isn't calculated.", "The remaining notes are on the crystal's structure and ground state.", "r²SCAN+rVV10 puts Cu's and Ag's filled d levels too high, so such a compound's gap is typically 0.6 to 1.1 eV too narrow, and can close."], "caution": "Some of these results are doubtful; see the notes after them.", "values": {"net_doping_per_cm3": [1e+18, 1e+19, 1e+20, 1e+21], "seebeck_coefficient_microvolt_per_K": {"300 K": [-258, -96, -25, null], "600 K": [-348, -165, -48, null], "900 K": [-403, -213, -69, null]}, "seebeck_coefficient_with_scattering_by_density_of_states_microvolt_per_K": {"300 K": [-211, -60, -5, null], "600 K": [-294, -115, -10, null], "900 K": [-344, -156, -20, null]}, "seebeck_coefficient_by_axis_microvolt_per_K": {"a": {"300 K": [-258, -96, -26, null], "600 K": [-348, -166, -52, null], "900 K": [-404, -216, -77, null]}, "c": {"300 K": [-257, -96, -23, null], "600 K": [-346, -164, -38, null], "900 K": [-399, -209, -50, null]}}, "conductivity_over_relaxation_time_1e18_per_ohm_m_s": {"300 K": [0.17, 1.6, 11, null], "600 K": [0.16, 1.5, 11, null], "900 K": [0.15, 1.4, 11, null]}, "conductivity_over_relaxation_time_by_axis_1e18_per_ohm_m_s": {"a": {"300 K": [0.17, 1.6, 12, null], "600 K": [0.16, 1.5, 11, null], "900 K": [0.15, 1.4, 11, null]}, "c": {"300 K": [0.17, 1.6, 11, null], "600 K": [0.16, 1.5, 11, null], "900 K": [0.15, 1.4, 9.7, null]}}, "undoped_seebeck_coefficient_microvolt_per_K": {"900 K": -822}, "undoped_seebeck_coefficient_with_scattering_by_density_of_states_microvolt_per_K": {"900 K": -962}, "undoped_seebeck_coefficient_by_axis_microvolt_per_K": {"a": {"900 K": -812}, "c": {"900 K": -841}}, "undoped_conductivity_over_relaxation_time_1e18_per_ohm_m_s": {"900 K": 0.00011}, "undoped_conductivity_over_relaxation_time_by_axis_1e18_per_ohm_m_s": {"a": {"900 K": 0.00011}, "c": {"900 K": 0.00011}}, "undoped_carriers_of_each_sign_per_cm3": {"900 K": 690000000000000.0}, "fermi_level_above_the_conduction_band_bottom_eV": {"300 K": [-0.01, 0.1, 0.4, null], "600 K": [-0.08, 0.07, 0.39, null], "900 K": [-0.17, 0.03, 0.38, null]}, "conductivity_mass_in_electron_masses": {"300 K": [0.16, 0.18, 0.25, null], "600 K": [0.18, 0.19, 0.25, null], "900 K": [0.19, 0.2, 0.27, null]}, "seebeck_mass_in_electron_masses": {"300 K": [0.16, 0.16, 0.18, null], "600 K": [0.16, 0.16, 0.17, null], "900 K": [0.16, 0.17, 0.17, null]}, "highest_power_factor_over_relaxation_time_1e10_W_per_m_K2_s": {"300 K": 1.6, "600 K": 4.2, "900 K": 7.2}, "doping_at_that_power_factor_per_cm3": {"300 K": 5e+18, "600 K": 2e+19, "900 K": 3e+19}, "seebeck_coefficient_at_that_power_factor_microvolt_per_K": {"300 K": -132, "600 K": -137, "900 K": -147}, "gap_of_these_bands_eV": 1.75}, "structure": {"cell": {"a": 6.024, "c": 33.53}, "sites": [["Ag", "2a", 0, 0, 0], ["Ag", "2c", 0, 0.5, 0.25], ["Ag", "4e", 0, 0, 0.3365], ["Ag", "4f", 0, 0.5, 0.5792], ["In", "4e", 0, 0, 0.166], ["Al", "2b", 0, 0, 0.5], ["Al", "2d", 0, 0.5, 0.75], ["Al", "4f", 0, 0.5, 0.0804], ["Se", "8g", 0.2134, 0.2517, 0.4601], ["Se", "8g", 0.2269, 0.2609, 0.12], ["Se", "8g", 0.2319, 0.2677, 0.7902]], "relaxed_in": "r²SCAN+rVV10", "starting_structure": "a guess, made by putting other elements into another crystal's structure, and relaxing or resizing it with learned potentials"}, "ground_state": {"method": "r²SCAN+rVV10", "program": "dft", "energy_above_hull_meV_per_atom": 1, "magnetic_order": "none"}, "notes_on_the_results": {"notes": ["The bands are r²SCAN's, corrected by a fit to HSE06's own levels at 33 k-points. Near the edges the fit misses a point that is left out of it by about 3 meV, on average.", "The bands have a gap of 1.75 eV, against a gap of 1.24 eV in r²SCAN with spin–orbit coupling.", "The sums count the calculated bands' states within 1.2 eV of the band edges, with BoltzTraP2's limit on the Fermi function's argument (fd._FD_XMAX) set to 60. For the second set, our script finds the mean squared velocity at each energy in bins of 0.005 meV, on up to eight randomly shifted k-meshes.", "BoltzTraP2 interpolated the bands from 333 k-points that symmetry leaves distinct, and misses further points near the edges by about 6 meV. The crystal's lattice planes lie up to 16.8 Å apart, so each k-point near a band edge was put on a line of 16 across the zone, at right angles to those planes. As a check, the sums were repeated with lines of half as many, and with a Fourier series that is smoother from one line to the next, each time with other random shifts. That changes the given tables of Seebeck coefficients and conductivities by 4% or less, with a coefficient's size taken as at least 86 μV/K and at most 500.", "The undoped values hang on the gap, and the coefficient above all on the assumption that electrons and holes have the same relaxation time. At 900 K they hold only for a perfect crystal, since a real one's defects can outnumber so few carriers. At 300 and 600 K so few carriers cross the gap that they aren't given.", "A null Seebeck coefficient at one doping is where the Fermi level would lie over 0.5 eV beyond the gap, which wasn't calculated."]}, "run_times": {"this_property": ["r²SCAN single point (24 atoms, 25 k-points): 26 s on 4 vCPUs (AMD EPYC).", "r²SCAN single point (24 atoms, 72 k-points): 22 s on 16 vCPUs (AMD EPYC).", "r²SCAN single point with band energies, 2 runs (24 atoms, 25 k-points): 26 s (bands at 13 k-points) and 31 s (bands at 32 k-points) on 16 vCPUs (AMD EPYC).", "r²SCAN+SOC single point with band energies, 7 runs (24 atoms, 25 k-points): from 45 s (bands at 3 k-points) to 3.2 min (bands at 27 k-points) on 16 vCPUs (Intel Xeon), summing to 13 min.", "Gaussian-process model of a hybrid's correction to the bands, 3 runs: 1 s each on 4 vCPUs (Intel Xeon), summing to 3 s.", "HSE06+SOC single point with band energies, 5 runs (24 atoms, 9 k-points, bands at 6 k-points, light settings): 8.3 to 12 min each on 32 vCPUs (Intel Xeon), summing to 50 min.", "r²SCAN+SOC single point with band energies, 6 runs (24 atoms, 25 k-points): from 2.4 min (bands at 40 k-points) to 5.2 min (bands at 41 k-points) on 16 vCPUs (Intel Xeon), summing to 25 min.", "BoltzTraP2, band interpolation and Boltzmann transport, 3 runs (24 atoms, 28 bands): from 23 s to 27 s (both of those: 333 irreducible k-points) on 4 vCPUs (AMD EPYC), summing to 74 s.", "Together these used 38 vCPU-hours."]}}